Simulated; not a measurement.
{"step": "CHOH* → COH* + H*", "face": "IrSi(011)", "about": "Part of a network of reactions for the thermal atomic layer deposition of IrSi on itself. The slab was cut from the crystal at rev-vdW-DF2's lattice (a = 5.556, b = 3.295, c = 6.265 Å), and is 7.4 Å thick, with its lowest 50% of atoms held and Si outermost. In rev-vdW-DF2 it had the lowest surface energy, by only 1 to 3%, of 38 endings of 9 low-index faces that aren't polar, each in its smallest cell, at chemical potentials midway between those of the film's equilibria with its two neighbouring solids. In rev-vdW-DF2's tests of this slab with Cl, CO and an adatom, a finer k-mesh than the energies' moved an energy of adsorption by up to 0.03 eV (1.6%), and more held layers by 0.07 eV (4.1%), where the percentages are of those energies' mean size.", "method": "Plane-wave PAW DFT in our DFT code. rev-vdW-DF2 made the structures and vibrations, from starts that learned potentials proposed, and r²SCAN+rVV10, optB88-vdW and RPBE are single points on those structures. optB88-vdW is close kin to rev-vdW-DF2, so their agreement shows little, and RPBE has no dispersion, so it binds large fragments too weakly. A star marks what is adsorbed. Each fragment is alone in its cell on a clean face, where a film that grows is crowded and rough. Energies are electronic, with no zero-point energy unless they say so. The slab is Ir48Si48, with its lowest 48 atoms held, in a cell of 1.57 nm² by 22.5 Å, with a dipole correction. Its k-mesh is 2×2 shifted for structures and 2×2 shifted for energies, which are extrapolated from a Gaussian smearing of 0.2 eV. Each energy had a search for lower electronic states. rev-vdW-DF2's also tested for a magnet, and the other methods have spin only where it found one. Wavenumbers are with the slab held still, so by the reduced mass the stretch of a bond to one of its atoms is too low, by up to about half where that atom is much the lighter. Reactants and products are each at their lowest found, and apart, from runs that aren't among those timed here. Atoms count as bonded within 1.22 times the sum of their covalent radii plus 0.1 Å, and hollows of different stacking aren't told apart.", "search": "The learned potential PET-MAD began 18 scans and 40 guesses with the bonds half made, and refined the lowest, which it also tried at 24 other places. Another learned potential climbed from 32 copies of the lowest tops. DFT tried 3 of the lowest paths, and a lower one may exist. Moves between sites and conformers are taken to be faster than the step. One calculator jumped between all these structures, which is the likely cause of any warning on its trajectory's energy.", "known_errors": ["Against 15 barriers of small molecules on Ru, Rh, Ir and NiAl, derived from measurements (three are those of functionals that match molecular beams, one of them RPBE), the mean absolute error was 0.41 eV (46% of the mean size) in rev-vdW-DF2, 0.50 (55%) in r²SCAN+rVV10, 0.35 (39%) in optB88-vdW and 0.16 (18%) in RPBE. On average rev-vdW-DF2 put the 7 from the gas 0.56 eV (77%) too low, the 5 splittings on the surface 0.29 eV (31%) too low and the 3 recombinations 0.28 eV (22%) too high. In rev-vdW-DF2, 29 differences between them of over 0.2 eV (0.87 on average) were 58% off, and 86% had the right sign. So rev-vdW-DF2 missed our pass mark (0.2 eV and 25%, with differences under 50% off and 85% right in sign). RPBE met it. Trends between faces are barely tested. No measured case had a halogen, a precursor or a large ligand, or was on Mo or a silicide.", "A random 162 steps were searched again on PET-MAD alone, about three times as hard and from another seed. In rev-vdW-DF2 its top was over 0.1 eV lower (about 14% of a typical barrier) in 24, and that much higher in 11. Only 10 of the lower ones were converged saddles that lead to the products, and those were at most 0.5 eV lower.", "As a test of the program alone, VASP made r²SCAN+rVV10 single points on the same structures for 1099 steps of smaller fragments without spin. Its barriers differed from our DFT code's by a mean 0.004 eV (0.6% of their mean size), and by at most 0.03."], "outcome": "The top is a saddle that was converged on DFT's forces, with a negative curvature along its mode. DFT relaxations from its two sides gave the structures before and after it. Those could stop at 0.05 eV/Å, so either may be a shelf and no true minimum.", "top_above_the_reactants_eV": {"rev-vdW-DF2": 1.17, "r²SCAN+rVV10": 1.22, "optB88-vdW": 1.21, "RPBE": 1.13, "range": "0.09 eV, 8% of their mean size (0.05 eV without RPBE)"}, "reaction_energy_eV": {"rev-vdW-DF2": 0.22, "r²SCAN+rVV10": 0.14, "optB88-vdW": 0.26, "RPBE": 0.16, "range": "0.12 eV, 62% of their mean size (0.12 eV without RPBE)", "signs": "agree"}, "rates": {"about": "By transition-state theory, at kT/h over the highest in free energy of the top and the two sides, with no tunnelling, diffusion or count of equivalent paths. Where two fragments meet, a constant is per site, and is to be multiplied by both coverages. The adsorbate's atoms vibrate harmonically on a rigid slab, with imaginary modes and those under 50 cm⁻¹ raised to that, which understates the entropy of what is loosely bound.", "°C": [200, 300, 400], "forward": {"rev-vdW-DF2_zero_point_change_to_the_top_eV": -0.15, "rev-vdW-DF2_prefactor_over_the_top_at_300_°C_per_s": "7.6e+12", "log10_rate_constant_per_s": {"rev-vdW-DF2": [1.9, 3.9, 5.3], "r²SCAN+rVV10": [1.4, 3.5, 4.9], "optB88-vdW": [1.5, 3.6, 5.0], "RPBE": [2.3, 4.2, 5.6], "range": [0.9, 0.7, 0.7], "range_without_RPBE": [0.5, 0.4, 0.4]}}, "backward": {"rev-vdW-DF2_zero_point_change_to_the_top_eV": -0.04, "rev-vdW-DF2_prefactor_over_the_top_at_300_°C_per_s": "6.0e+12", "log10_rate_constant_per_s": {"rev-vdW-DF2": [3.1, 4.8, 6.0], "r²SCAN+rVV10": [1.8, 3.7, 5.1], "optB88-vdW": [3.1, 4.8, 6.0], "RPBE": [2.9, 4.6, 5.9], "range": [1.3, 1.1, 0.9], "range_without_RPBE": [1.3, 1.1, 0.9]}}}, "in_rev-vdW-DF2": {"apart": {"CHOH*": "C to 2 Ir", "COH*": "C to 2 Ir", "H*": "H to 1 Ir"}, "along_the_path": {"before": {"eV_against_the_top_on_the_structures_mesh": -1.17, "parting_C1–H2_Å": 1.1, "bonded": "C to 2 Ir"}, "top": {"eV_against_the_top_on_the_structures_mesh": 0.0, "parting_C1–H2_Å": 1.55, "bonded": "C to 2 Ir; H to 1 Ir"}, "after": {"eV_against_the_top_on_the_structures_mesh": -0.57, "parting_C1–H2_Å": 2.43, "bonded": "C to 2 Ir; H to 1 Ir"}}, "at_the_top": {"bonds_to_the_slab_Å": {"C1–Ir(s)": [1.93, 2.0], "H2–Ir(s)": [1.7]}, "own_bonds_Å": {"C1–O3": 1.32, "O3–H4": 0.98}, "bader_charge_e": -0.06, "bader_charges_e": {"C1": 0.45, "H2": -0.0, "O3": -1.09, "H4": 0.58}, "work_function_eV": {"clean": 4.95, "with_it": 4.64}, "d_band_centre_of_the_bonded_atoms_when_clean_eV": -2.11, "largest_move_of_a_slab_atom_Å": 0.42, "wavenumbers_cm-1": "760i 83 212 396 434 510 521 673 1199 1312 1782 3473", "structure_Å": "C1 0.00 0.00 1.01; H2 0.22 -1.51 1.29; O3 0.22 0.47 2.22; H4 -0.25 1.34 2.31; Ir(s) -0.95 0.67 -0.53; Ir(s) 1.03 -1.23 -0.18"}}, "run_times": ["a search for a fragment's poses with the learned potential PET-MAD (100 atoms): 104 s on 16 vCPUs (AMD EPYC).", "a search for a step's saddles with the learned potential PET-MAD (100 atoms): 837 s on 16 vCPUs (AMD EPYC).", "rev-vdW-DF2 search for a saddle and its ends in our DFT code, with the learned potential PET-MAD choosing the steps (100 atoms): 886 s on 16 vCPUs (AMD EPYC).", "rev-vdW-DF2 relaxation of a slab in our DFT code (96 atoms): 55 s on 16 vCPUs (AMD EPYC).", "rev-vdW-DF2 single point on a slab in our DFT code, with a search for lower electronic states, 3 runs (96 to 100 atoms): 24 to 347 s each on 16 vCPUs (AMD EPYC, Intel Xeon).", "r²SCAN+rVV10 single point on a slab in our DFT code, with a search for lower electronic states, 2 runs (96 to 100 atoms): 126 to 363 s each on 16 vCPUs (AMD EPYC, Intel Xeon).", "optB88-vdW single point on a slab in our DFT code, with a search for lower electronic states, 2 runs (96 to 100 atoms): 24 to 86 s each on 16 vCPUs (AMD EPYC, Intel Xeon).", "RPBE single point on a slab in our DFT code, with a search for lower electronic states, 2 runs (96 to 100 atoms): 22 to 33 s each on 16 vCPUs (AMD EPYC).", "searches for saddles and their ends with a learned potential, and not DFT (100 atoms): 17 s on one shared H100.", "rev-vdW-DF2 force constants of an adsorbate by finite differences in our DFT code (100 atoms): 623 s on 16 vCPUs (Intel Xeon)."]}